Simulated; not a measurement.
{"formula": "Zn2TeSe", "space_group": "R3m", "property": "point defect", "of": {"defect": "Fe on Zn's site", "site": ["Zn", "3a", 0, 0, 0]}, "method": {"name": "r²SCAN+rVV10 supercell at one k-point, searched from several starting structures in PBEsol, corrected for its size, and set against HSE06's band edges", "program": "VASP 6.6.1, with our DFT code for the band edges and the permittivity, and pydefect 0.10.1 for the correction", "known_error": "Twenty-nine levels of Ti to Cu, nearly all in tetrahedral semiconductors, were 0.2 eV from measured ones on average, but both in gaps of over 3.5 eV were 0.8 too high; formation energies were 0.5 eV off for Schottky and Frenkel pairs, nearly all in halides, and a like calculation of neutral oxygen vacancies was 0.8 eV off."}, "notes": ["Charges from +2 to −4 were calculated, in a supercell of 48 atoms whose images lie 11.0 Å apart. There, at one mean-value k-point, away from Γ, VASP relaxed 39 defect structures with PBEsol, and then, with r²SCAN+rVV10, the best at each charge that the defect held. A relaxation stops, often at its first step in the second functional, once it is predicted to gain under 4 meV more in the first or 8 meV in the second, and that gain is counted. One that runs out of steps may have up to 50 meV left. The size correction (after Kumagai and Oba) uses a static permittivity of 10.0 to 10.2 by axis. Of two sites it is on the one that is lowest at a charge of 0, by 0.18 eV in PBEsol. Its other charges were started only there, and on another site its levels may differ.", "Where Fe has a partly filled d or f shell, its levels are less sure, since r²SCAN misplaces such a shell.", "An electron that might trap itself beside it wasn't sought. Only the nearest neighbours are listed, so longer bonds may be left out.", "The remaining notes are on the crystal's structure and ground state.", "Without spin–orbit coupling, a narrow gap in r²SCAN+rVV10 of a compound of Sb, Te, Hg or Tl can be too wide as well as too narrow.", "With spin–orbit coupling a gap in r²SCAN+rVV10 is usually too narrow, so it needn't be nearer the real one than the gap without."], "caution": "Some of these results are doubtful; see the notes after them.", "values": {"host_band_gap_eV": 1.55, "stable_charges": [1, 0], "transition_levels": [{"charges": "+1/0", "above_valence_band_eV": 0.35, "below_conduction_band_eV": 1.2}], "formation_energy_with_fermi_level_at_valence_band_top_eV": {"+1": 0.1, "0": 0.46, "-1": 2.08}, "formation_energy_with_fermi_level_in_mid_gap_eV": 0.46, "growth_for_these_energies": {"favours_the_defect": "most", "chemical_potentials_from_elements_at_0_K_eV": {"Fe": 0.0, "Zn": -0.86}, "in_equilibrium_with": ["the phases into which the crystal would decompose, in its place", "solid ZnTe from the Materials Project", "solid FeTe from the Materials Project"]}, "unpaired_electrons": {"+1": 5, "0": 4}, "capture_of_a_carrier": {"charge_before": 1, "captures": "electron", "zero_phonon_line_eV": 1.2, "relaxation_energy_eV": 0.14, "mean_phonon_energy_meV": null, "huang_rhys_factor": null, "classical_barrier_to_nonradiative_capture_eV": null, "emission_peak_if_radiative_eV": 1.06, "emission_width_at_300_K_eV": 0.2}}, "structure": {"cell": {"a": 4.151, "c": 20.311}, "sites": [["Zn", "3a", 0, 0, 0], ["Zn", "3a", 0, 0, 0.4894], ["Te", "3a", 0, 0, 0.6189], ["Se", "3a", 0, 0, 0.1201]], "relaxed_in": "r²SCAN+rVV10", "starting_structure": "a calculated one from the Materials Project"}, "ground_state": {"method": "r²SCAN+rVV10", "program": "our DFT code", "energy_above_hull_meV_per_atom": 31, "magnetic_order": "none"}, "notes_on_the_results": {"notes": ["Aligned by the mean electrostatic potential, HSE06's valence-band top lies 0.26 eV below r²SCAN+rVV10's, and its conduction-band bottom 0.26 eV above r²SCAN+rVV10's, whose gap is 1.02 eV with the supercell's settings. These values leave out spin–orbit coupling, which narrows the ground state's gap by 0.26 eV. Unless it is said below, a deep level stays put while those edges move, so its depth changes by that edge's shift.", "No negative state was found to be stable in the gap (though the crossing (0/−1) lies only 0.08 eV inside the conduction band).", "At a charge of 0, with four unpaired electrons and 93% of the atoms' spin on one Fe, it has 1 Se at 2.42 Å and 3 Te at 2.61 Å, where Zn had 1 Se at 2.44 Å and 3 Te at 2.59 Å. At a charge of +1, with five unpaired electrons and 82% of the atoms' spin on one Fe, it has 1 Se at 2.41 Å and 3 Te at 2.58 Å, where Zn had 1 Se at 2.44 Å and 3 Te at 2.59 Å.", "These energies put the crystal 31 meV per atom above its competing phases of other formulas, so it is taken as level with them, which narrows the chemical potentials' range or fixes them.", "At a charge of +1 the defect can capture an electron from the conduction-band bottom, which frees 1.20 eV. The atoms then move, by 1.4 amu^½ Å in mass-weighted distance, and give 0.14 eV to phonons, so the emission peaks at 1.06 eV. Of that relaxation, 0.07 eV is the correction for the cell's size, mostly for the ions' polarisation beyond it. The motion and its forces are only those within the cell. They relax too little within the cell for the phonons' energy to be told from noise, but by a classical estimate the band is 0.20 eV wide at half its height at 300 K. As it came, that energy is 21 meV, for a Huang–Rhys factor of 6.4, which is only for information. The two states' parabolas cross 2.1 eV up, which is the classical barrier to capture without light. Any error in HSE06's gap passes into these energies. This isn't the light of a transition within Fe's own d or f shells, which wasn't calculated. With so little relaxation the barrier can't be told from noise either. In our tests in GaN, this method's emission peaks were 0.15 to 0.9 eV too low.", "With the Fermi level at the valence-band top, the formation energy is 6.42 eV at a charge of −2, 8.54 eV at −3 and 12.60 eV at −4. By these runs those charges are never stable, and in a larger cell the defect may not keep them.", "The remaining notes are on the crystal's structure and ground state.", "Another structure of this formula, one from Alexandria in space group I-42d, lies 17 meV per atom below the crystal."]}, "run_times": {"this_property": ["Our DFT code, r²SCAN single point, 2 runs (4 atoms): 4 s (108 k-points) and 7 s (392 k-points) on 4 vCPUs.", "Our DFT code, r²SCAN single point with band energies, 3 runs (4 atoms): from 5 s (108 k-points, bands at 68 k-points) to 9 s (108 k-points, bands at 3 k-points) on 4 vCPUs, summing to 19 s.", "Our DFT code, HSE06 single point (4 atoms, 196 k-points): 26 s on 16 vCPUs (Intel Xeon).", "Our DFT code, r²SCAN DFPT Γ-point phonons, permittivity and Born charges with their ground state (4 atoms, 256 k-points, 864-point k-mesh for the density and further k-points of its own for the field's response): 2.5 min on 4 vCPUs (Intel Xeon Platinum 8488C).", "pydefect, finite-size charge corrections, 43 runs: 2 to 4 s each on 4 vCPUs (AMD EPYC), summing to 2.0 min.", "Its runs, timed or not, include those on the perfect crystal, and any on an element, but not those behind its hull of competing phases."]}}